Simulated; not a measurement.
{"formula": "MgMn2(PO4)2F2", "space_group": "P1", "property": "a calculation that gave no result", "of": {"calculation": "magnetocrystalline anisotropy", "settings": {"functional": "r2SCAN", "self-consistent": false}}, "method": {"name": "magnetocrystalline anisotropy, for the crystal as relaxed in r²SCAN+U (U = 1.7 eV on Mn)", "program": "dft"}, "notes": ["The remaining notes are on the crystal's structure and ground state.", "In our tests on oxides, the gap in r²SCAN with a U missed measured ones by 0.5 eV on average, and was about as often too wide as too narrow.", "r²SCAN+U can choose the wrong magnetic order, or give one to a crystal that really has none."], "caution": "The crystal's structure or ground state is in some doubt; see the notes after the results.", "structure": {"cell": {"a": 5.187, "b": 5.238, "c": 7.266, "alpha": 102, "beta": 109.03, "gamma": 103.29}, "sites": [["Mg", "1a", 0, 0, 0], ["Mn", "1a", -0.0373, 0.629, 0.3143], ["Mn", "1a", 0.4442, 0.1099, 0.7936], ["P", "1a", 0.3632, 0.6682, 0.0464], ["P", "1a", 0.5581, 0.5615, 0.5732], ["O", "1a", 0.2233, 0.7848, 0.1916], ["O", "1a", 0.2304, 0.4784, 0.4582], ["O", "1a", 0.2622, 0.8113, 0.8806], ["O", "1a", 0.2528, 0.3545, 0.9698], ["O", "1a", 0.6285, 0.3956, 0.7243], ["O", "1a", 0.6895, 0.8637, 0.7104], ["O", "1a", 0.6863, 0.4922, 0.4149], ["O", "1a", 0.6963, 0.7721, 0.138], ["F", "1a", 0.1296, -0.0078, 0.5508], ["F", "1a", 0.7771, 0.2421, 0.0549]], "relaxed_in": "r²SCAN+U (U = 1.7 eV on Mn)", "starting_structure": "a calculated one from the Materials Project"}, "ground_state": {"method": "r²SCAN+U", "program": "dft", "energy_above_hull_meV_per_atom": 67, "magnetic_order": "ferromagnetic", "kind_of_order_is_decided_in_this_method": false}, "notes_on_the_results": {"notes": ["The anisotropy is not settled, since spin–orbit coupling cants the spins or mixes the levels too strongly for second variation to hold. Second variation gives K = 299.77 MJ/m³, which isn't given as a value. Spin–orbit coupling is added to the collinear state by second variation. In r²SCAN the spin moments within atomic spheres are Mn1 3.26, Mn2 3.24, O4 0.04, O6 0.05, F1 0.08, F2 0.04 μB. This calculation leaves out the U, so its moments and gap differ from the ground state's. The net spin moment gives μ₀M = 0.54 T. Without spin–orbit coupling, and on a rough k-mesh, the gap is about 1.0 eV. The finest k-mesh has 480 points, with 102 empty bands and a smearing of 0.05 eV.", "The remaining notes are on the crystal's structure and ground state.", "The crystal's relaxation moved far from the starting structure.", "Another structure of this formula, one from the Materials Project in space group P-1, lies 11 meV per atom below the crystal.", "The magnetic order is undecided, since the lowest states are too close to rank with confidence.", "The gap depends on the order: in r²SCAN+U and on the same k-points, another state, with opposed spins and no net moment, has a gap that is 0.31 eV wider."]}, "run_times": {"this_calculation": ["r²SCAN single point with force-theorem magnetic anisotropy, 2 runs (15 atoms, 60 k-points, spin-polarised): 42 s and 3.1 min (480-point k-mesh for the non-self-consistent bands) on 16 vCPUs (Intel Xeon).", "pymatgen, Ewald sums of magnetic dipoles: 1 s on 4 vCPUs (AMD EPYC).", "Together these used 62 vCPU-minutes."]}}